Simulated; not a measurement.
{"formula": "Sc3ZrSn", "space_group": "P2_1/m", "property": "orbital make-up of the electronic states", "method": {"name": "r²SCAN, with Löwdin's projections of the states", "program": "our DFT code", "known_error": "In our tests on 61 crystals, our DFT code and VASP agreed within 0.05 eV on a centre and 1 point on a share nine times in ten, but another choice of orbitals often changes a share by 10 to 60% of itself, and typically moves a centre by 0.1 eV, or by 0.3 for an early metal's d and 0.7 for a metal's p."}, "notes": ["Our DFT code projects the states on free atoms' orbitals, made orthogonal by Löwdin's method, and our own script averages over energy, so counts and shares are approximate.", "A shell's centre is the mean energy of the middle 80% of its filled states, over all its element's atoms, and its marks are the means around their 10% and 90% points. Its count includes its share of the bonds, so a formally empty shell has one too.", "Energies are from the Fermi level, and states are counted down to −17 eV. A shell may have gaps between its marks, so its centre is a mean and needn't be a level. Weight in a distant band can pull a mark far out, and the centre too.", "Densities of states are of both spins, and are converged to about 5%, except beside narrow peaks and in dips. Those at the Fermi level are averaged over about 0.1 eV, so beside a steep edge they take in its tail.", "The rest of the states lies in shells that aren't named, such as most elements' outer s, or in no orbital, as between the atoms. Most metals' empty p shells aren't projected on, so their neighbours' counts and shares take in part of that weight.", "The d shell of Sc is wide enough to take in part of the neighbours' states, so its weight in the filled states and at the Fermi level can be too high.", "These states are calculated without spin–orbit coupling, which would split Sn 5p."], "caution": "The crystal's structure or ground state is in some doubt; see the notes after the results.", "values": {"filled_shells": {"Sc 3d": {"electrons_per_atom": 1.9, "centre_eV": -1.21, "lower_mark_eV": -3.4, "upper_mark_eV": -0.2}, "Zr 4d": {"electrons_per_atom": 3.2, "centre_eV": -1.2, "lower_mark_eV": -2.8, "upper_mark_eV": -0.3}, "Sn 5s": {"electrons_per_atom": 1.4, "centre_eV": -7.93, "lower_mark_eV": -8.4, "upper_mark_eV": -5.9}, "Sn 5p": {"electrons_per_atom": 3.3, "centre_eV": -2.72, "lower_mark_eV": -4.1, "upper_mark_eV": -1.1}}, "states_at_the_fermi_level_per_eV_per_atom": 0.68, "mean_states_per_eV_per_atom_in_ranges_from_the_fermi_level": {"−1.5 to 0 eV": 0.96, "−0.3 to 0 eV": 0.83, "0 to 0.3 eV": 0.75, "0 to 1.5 eV": 1.15}, "shares_at_the_fermi_level_percent": {"Sc 3d": 60, "Zr 4d": 24, "Sn 5p": 4, "the rest": 12}, "states_at_the_fermi_level_per_eV_per_atom_of_its_element": {"Sc 3d": 0.67, "Zr 4d": 0.81, "Sn 5s": 0.013, "Sn 5p": 0.14}}, "structure": {"cell": {"a": 5.67, "b": 5.084, "c": 8.306, "beta": 106.75}, "sites": [["Sc", "2e", 0.1404, 0.25, 0.0955], ["Sc", "2e", 0.3332, 0.25, 0.4926], ["Sc", "2e", 0.7537, 0.25, 0.2838], ["Zr", "2e", 0.5057, 0.25, 0.887], ["Sn", "2e", 0.9178, 0.25, 0.6913]], "relaxed_in": "r²SCAN", "starting_structure": "a calculated one from the Alexandria database"}, "ground_state": {"method": "r²SCAN", "program": "our DFT code", "energy_above_hull_meV_per_atom": 55, "magnetic_order": "antiferromagnetic", "kind_of_order_is_decided_in_this_method": false}, "notes_on_the_results": {"notes": ["Within 1.5 eV of the Fermi level the density of states, per eV and atom and averaged over about 0.1 eV, is highest (1.57) at +1.00 eV. Within 1.5 eV of the Fermi level it is lowest (0.45) at −1.40 eV.", "The remaining notes are on the crystal's structure and ground state.", "The magnetic order is undecided, since the lowest states are too close to rank with confidence. DFT often gives a metal weak moments that the real one lacks, so this one's may not be real."]}, "run_times": {"this_property": ["Our DFT code, r²SCAN single point with density of states (20 atoms, 147 k-points, 780-point k-mesh for the density of states, spin-polarised): 7.5 min on 16 vCPUs (AMD EPYC)."]}}